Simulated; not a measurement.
{"formula": "CaFe2(PO4)2", "space_group": "C2/c", "property": "electric field gradients and quadrupole couplings", "method": {"name": "r²SCAN+U (U = 2.5 eV on Fe)", "program": "dft", "known_error": "In our tests on 74 crystals, none a known magnet or with a U, 83 quadrupole couplings lay typically 10% from the measured ones, but small ones can be far off, and in four salts with nearly degenerate d orbitals Fe's Mössbauer splittings were mostly 1.6 to 3 times too large."}, "notes": ["The gradients are for atoms at rest. Vzz is the tensor's principal value of largest size. A coupling is the size of eQVzz/h, for the isotope's tabulated quadrupole moment Q (Stone, IAEA, INDC(NDS)-0833, 2021). A site's number counts its element's sites in the structure's order.", "The gradients are those of the magnetic state, whose order, uneven filling of the orbitals or slight distortion can give a site a gradient or an asymmetry that the structure's symmetry forbids. Where it makes a site's atoms differ, the largest is given. An NQR line leaves out the hyperfine field of that order, which would split it.", "The remaining notes are on the crystal's structure and ground state.", "In our tests on oxides, the gap in r²SCAN with a U missed measured ones by 0.5 eV on average, and was about as often too wide as too narrow.", "r²SCAN+U can choose the wrong magnetic order, or give one to a crystal that really has none."], "caution": "Some of these results are doubtful; see the notes after them.", "values": {"sites": {"Ca": {"Vzz_1e21_V_per_m2": 1.96, "asymmetry": 0.8, "isotope": "43Ca", "quadrupole_coupling_size_MHz": 1.93, "highest_NQR_line_MHz": 0.386}, "Fe1": {"Vzz_1e21_V_per_m2": -13.7, "asymmetry": 0.97}, "Fe2": {"Vzz_1e21_V_per_m2": 24.1, "asymmetry": 0.13}, "Fe3": {"Vzz_1e21_V_per_m2": 12.1, "asymmetry": 0.84}, "P1": {"Vzz_1e21_V_per_m2": 1.01, "asymmetry": 0.99}, "P2": {"Vzz_1e21_V_per_m2": -1.8, "asymmetry": 0.45}, "O1": {"Vzz_1e21_V_per_m2": 8.29, "asymmetry": 0.32, "Vzz_axis": "along b (towards a neighbouring P)", "isotope": "17O", "quadrupole_coupling_size_MHz": 5.13, "highest_NQR_line_MHz": 1.51}, "O2": {"Vzz_1e21_V_per_m2": 8.8, "asymmetry": 0.21, "Vzz_axis": "towards a neighbouring P", "isotope": "17O", "quadrupole_coupling_size_MHz": 5.45, "highest_NQR_line_MHz": 1.62}, "O3": {"Vzz_1e21_V_per_m2": 8.04, "asymmetry": 0.49, "Vzz_axis": "towards a neighbouring P", "isotope": "17O", "quadrupole_coupling_size_MHz": 4.98, "highest_NQR_line_MHz": 1.43}, "O4": {"Vzz_1e21_V_per_m2": 9.18, "asymmetry": 0.19, "Vzz_axis": "towards a neighbouring P", "isotope": "17O", "quadrupole_coupling_size_MHz": 5.68, "highest_NQR_line_MHz": 1.69}, "O5": {"Vzz_1e21_V_per_m2": 8.55, "asymmetry": 0.67, "Vzz_axis": "towards a neighbouring P", "isotope": "17O", "quadrupole_coupling_size_MHz": 5.29, "highest_NQR_line_MHz": 1.48}, "O6": {"Vzz_1e21_V_per_m2": 8.15, "asymmetry": 0.24, "Vzz_axis": "towards a neighbouring P", "isotope": "17O", "quadrupole_coupling_size_MHz": 5.04, "highest_NQR_line_MHz": 1.5}, "O7": {"Vzz_1e21_V_per_m2": 8.78, "asymmetry": 0.34, "Vzz_axis": "towards a neighbouring P", "isotope": "17O", "quadrupole_coupling_size_MHz": 5.43, "highest_NQR_line_MHz": 1.59}, "O8": {"Vzz_1e21_V_per_m2": 8.41, "asymmetry": 0.43, "Vzz_axis": "towards a neighbouring P", "isotope": "17O", "quadrupole_coupling_size_MHz": 5.21, "highest_NQR_line_MHz": 1.51}}}, "structure": {"cell": {"a": 16.651, "b": 5.058, "c": 17.247, "beta": 118.05}, "sites": [["Ca", "8f", 0.1617, 0.1595, 0.1479], ["Fe", "4c", 0.25, 0.25, 0], ["Fe", "4e", 0, 0.0986, 0.25], ["Fe", "8f", 0.0914, 0.2048, 0.4588], ["P", "8f", 0.0164, 0.2945, 0.6102], ["P", "8f", 0.2162, 0.2239, 0.3685], ["O", "8f", 0.0292, 0.4034, 0.1246], ["O", "8f", 0.0573, 0.1414, 0.6973], ["O", "8f", 0.0855, 0.2288, 0.9479], ["O", "8f", 0.0714, 0.2012, 0.5638], ["O", "8f", 0.1169, 0.2419, 0.3535], ["O", "8f", 0.2247, 0.3131, 0.2887], ["O", "8f", 0.2251, 0.0864, 0.5546], ["O", "8f", 0.2485, 0.4399, 0.1043]], "relaxed_in": "r²SCAN+U (U = 2.5 eV on Fe)", "starting_structure": "a calculated one from the Materials Project"}, "ground_state": {"method": "r²SCAN+U", "program": "dft", "energy_above_hull_meV_per_atom": 6, "magnetic_order": "ferrimagnetic", "kind_of_order_is_decided_in_this_method": false}, "notes_on_the_results": {"notes": ["By Löwdin's projections, O2's p orbital along the axis of Vzz holds 1.58 electrons, and the two across it 1.79 each on average; O4's p orbital along the axis of Vzz holds 1.58 electrons, and the two across it 1.80 each on average; O7's p orbital along the axis of Vzz holds 1.58 electrons, and the two across it 1.80 each on average. These counts move charge from anions to cations, so they compare only between sites with like neighbours, and to about 0.03 electron. In our tests such counts followed large changes of a gradient, but not always those of about 10%.", "Where the asymmetry is near 1, Vzz's sign and axis say little.", "The remaining notes are on the crystal's structure and ground state.", "The lowest calculated mixture of competing phases rests on the fitted energy of Fe, with which that metal's compounds are usually off by 0.1 eV for each of its atoms, and seldom by over 0.3. Alloys and other metal-rich compounds of Fe are left out in r²SCAN+U, and one of them might lower the mixture.", "The magnetic order is undecided, since the lowest states are too close to rank with confidence.", "The electrons with a U may settle in several states, and this is the lowest that a search found in this cell."]}, "run_times": {"this_property": ["r²SCAN+U single point with electric field gradients (52 atoms, 100 k-points, spin-polarised): 2.6 min on 16 vCPUs (AMD EPYC).", "r²SCAN+U single point (52 atoms, 100 k-points, spin-polarised): 4.1 min on 16 vCPUs (AMD EPYC).", "Together these used 1.8 vCPU-hours."]}}